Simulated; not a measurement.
{"formula": "Cs3KHg2F8", "space_group": "P-3m1", "property": "effective masses", "method": {"name": "r²SCAN without spin–orbit coupling or phonons, as the bare bands' conductivity masses, averaged over each edge's carriers at 300 K", "program": "The DFT code and BoltzTraP2 26.3.1", "known_error": "We have no test on bands as narrow as its holes', whose masses depend strongly on the functional, and whose real carriers often hop as small polarons, while in our tests the electrons' masses of 12 semiconductors were 8% off HSE06's."}, "notes": ["A carrier's mass is the harmonic mean over directions.", "The distance to the next band is the least at one k-point, among the states within 0.1 eV of the edge.", "Spin–orbit coupling on its heavy atoms can change the masses markedly.", "The remaining notes are on the crystal's structure and ground state.", "The gap of a halide in r²SCAN is typically 25 to 35% too narrow, by our tests."], "structure": {"cell": {"a": 6.467, "c": 8.752}, "sites": [["Cs", "1a", 0, 0, 0], ["Cs", "2d", "1/3", "2/3", 0.3867], ["K", "1b", 0, 0, 0.5], ["Hg", "2d", "1/3", "2/3", 0.8298], ["F", "2d", "1/3", "2/3", 0.0672], ["F", "6i", 0.1721, 0.8279, 0.6867]], "relaxed_in": "r²SCAN", "starting_structure": "a calculated one from the Alexandria database"}, "values": {"electron_mass_mₑ": 0.84, "electron_masses_by_direction_mₑ": {"in the ab plane": 0.84, "along c": 0.86}, "electron_density_of_states_mass_mₑ": 0.81, "effective_density_of_conduction_states_at_300_K_per_cm3": 1.8e+19, "conduction_bottom_at": "Γ", "distance_to_the_next_conduction_band_eV": 1.14, "hole_mass_mₑ": 7.8, "hole_masses_by_direction_mₑ": {"in the ab plane": 6.8, "along c": 11}, "hole_density_of_states_mass_mₑ": 16, "effective_density_of_valence_states_at_300_K_per_cm3": 1.6e+21, "valence_top_at": "A", "distance_to_the_next_valence_band_eV": 0.0}, "ground_state": {"method": "r²SCAN", "program": "dft", "energy_above_hull_meV_per_atom": 88, "magnetic_order": "none"}, "notes_on_the_results": {"notes": ["Two bands meet at the valence top, to within 5 meV."]}, "run_times": {"this_property": ["r²SCAN single point with band energies (14 atoms, 36 k-points, bands at 31 k-points): 14 s on 4 vCPUs (Intel Xeon).", "r²SCAN single point with band energies, 4 runs (14 atoms, 36 k-points): from 8 s (bands at 181 k-points) to 74 s (bands at 320 k-points) on 16 vCPUs, summing to 99 s.", "BoltzTraP2, band interpolation and Boltzmann transport (14 atoms, 7 bands, 226 irreducible k-points): 5 s on 4 vCPUs (AMD EPYC).", "Together these used 28 vCPU-minutes."]}}